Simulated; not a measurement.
{"formula": "CuIn2", "space_group": "Fm-3m", "property": "electron–phonon coupling and superconductivity", "method": {"name": "Harmonic phonons and their coupling to the electrons by linear response in r²SCAN, without spin–orbit coupling, and then the isotropic Eliashberg equations, with an assumed μ* of 0.13, the conventional value (arXiv:cond-mat/9604124), which we take at the phonons' root mean square energy", "program": "dft", "known_error": "In our tests on 39 superconductors it gave 0.3 to 5.5 times the measured transition temperature, and typically 1.3 times, on 20 its λ was typically 1.5 times the value inferred from experiment, and a few metals that hardly superconduct, or don't, got transitions of up to 12 K."}, "notes": ["The mesh of phonons stands for a supercell 13 Å wide. The electrons' smearing of 0.4 eV, with which the phonons were calculated, can hide a weak charge-density wave. For the sums over the Fermi surface, the phonons and their coupling were interpolated onto a much denser mesh.", "A transition temperature of zero means that none was found down to 0.1 K."], "caution": "Some of these results are doubtful; see the notes after them.", "structure": {"cell": {"a": 6.295}, "sites": [["Cu", "4a", 0, 0, 0], ["In", "8c", 0.25, 0.25, 0.25]], "relaxed_in": "r²SCAN", "starting_structure": "a calculated one from the Alexandria database"}, "values": {"electron_phonon_coupling_lambda": 0.32, "lambda_by_the_element_that_moves": {"Cu": 0.09, "In": 0.24}, "three_lowest_branches_share_of_lambda_percent": 38, "most_strongly_coupled_share_of_the_zone_that_gives_half_of_lambda_percent": 39, "superconducting_temperature_K": 0.0, "superconducting_temperature_at_other_mu_star_K": {"0.10": 0.11, "0.16": 0}, "superconducting_temperature_anisotropic_K": 0.0, "sommerfeld_coefficient_with_phonon_enhancement_mJ_per_K2_per_mol_of_formula_units": 3.0, "states_of_both_spins_at_fermi_level_per_eV_per_atom": 0.32, "plasma_energy_eV": 8.5, "root_mean_square_fermi_speed_1e6_m_per_s": 1.35, "coupling_weighted_logarithmic_mean_phonon_energy_meV": 12, "coupling_weighted_root_mean_square_phonon_energy_meV": 14, "lambda_times_mean_square_phonon_energy_meV2": 61, "phonon_energy_below_which_half_of_lambda_lies_meV": 12, "highest_phonon_energy_meV": 22}, "ground_state": {"method": "r²SCAN", "program": "dft", "energy_above_hull_meV_per_atom": 0, "magnetic_order": "none"}, "notes_on_the_results": {"notes": ["With an eighth of the points on the mesh for the Fermi surface, λ comes out within 1%. The full mesh's density of states is within 3% of the converged one. The phonons' own mesh wasn't refined. The phonons were calculated directly at none of the wavevectors that would double the primitive cell, so an instability there could be missed.", "The remaining notes are on the crystal's structure and ground state.", "Learned potentials relaxed some other structures of this formula and put them higher, and DFT didn't calculate them, so one may still be lower."]}, "run_times": {"this_property": ["r²SCAN single point (3 atoms, 5×5×5 k-mesh): 6 s on 4 vCPUs (Intel Xeon).", "r²SCAN relaxation, 2 runs (3 atoms, 4 steps): 5 s (9×9×9 k-mesh) and 9 s (15×15×15 k-mesh) on 4 vCPUs (Intel Xeon).", "r²SCAN DFPT electron–phonon coupling with its ground state, Boltzmann resistivity and Eliashberg equations (3 atoms, 9×9×9 k-mesh, 3×3×3 q-mesh, 22×22×22 fine k- and q-mesh): 6.0 min on 16 vCPUs (Intel Xeon).", "Together these used 97 vCPU-minutes."]}}